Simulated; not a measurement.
{"formula": "TmPO4", "space_group": "I4_1/amd", "property": "relaxed structure and ground state", "method": {"name": "PBEsol", "program": "our DFT code", "in_general": "The crystal is relaxed with density functional theory in our DFT code, a plane-wave PAW code, using PBEsol, a GGA functional, with spin. DFT starts from a learned potential's guess (PET-MAD or PET-OMat) where that lies near the starting structure, and from the starting structure too where the guess goes far. A few collinear magnetic orders are tried wherever a moment survives, and the relaxation keeps the starting symmetry unless such an order lowers it. All this is at 0 K, for perfectly ordered crystals, without zero-point energy, spin–orbit coupling, a Hubbard U or long-range dispersion forces.", "caveats": ["Holding 4f in the core can leave false steps in formation energy against La and Lu, which keep it in the valence. We haven't measured them in PBEsol. A frozen 4f shell overstates the lanthanides' contraction. In our r²SCAN tests against measured cells, insulators' volumes were typically 2% too large with Pr or Nd and 1 to 2% too small with Dy to Tm, against 0.5% too large with Y, La or Lu.", "Our PAW files hold the 4f electrons of Tm in the core, as those of a trivalent ion, so its 4f moments and levels are left out unless a method treats that shell by name."]}, "notes": ["Tm is calculated as trivalent, with its 4f electrons held in the core, so their moment and levels are left out. Its PAW file is pslibrary's, regenerated by Quantum ESPRESSO 7.5's atomic code with an added f projector that was set by agreement with VASP.", "Holding 4f in the core can leave false steps in formation energy against La and Lu, which keep it in the valence. We haven't measured them in PBEsol. A frozen 4f shell overstates the lanthanides' contraction. In our r²SCAN tests against measured cells, insulators' volumes were typically 2% too large with Pr or Nd and 1 to 2% too small with Dy to Tm, against 0.5% too large with Y, La or Lu."], "values": {"volume_Å3_per_atom": 11.43, "density_g_per_cm3": 6.39, "formation_energy_eV_per_atom": -3.153, "band_gap_eV": 6.1, "least_direct_gap_eV": 6.1, "magnetic_order_without_4f_moments": "none"}, "structure": {"origin_choice": 2, "cell": {"a": 6.8, "c": 5.932}, "sites": [["Tm", "4a", 0, 0.75, 0.125], ["P", "4b", 0, 0.25, 0.375], ["O", "16h", 0, 0.0729, 0.2112]], "relaxed_in": "PBEsol", "starting_structure": "a measured one from the Crystallography Open Database", "before_relaxation": {"space_group": "I4_1/amd", "origin_choice": 2, "cell": {"a": 6.829, "c": 5.98}, "sites": [["Tm", "4a", 0, 0.75, 0.125], ["P", "4b", 0, 0.25, 0.375], ["O", "16h", 0, 0.072, 0.213]]}}, "measured": ["Measured at an unlisted temperature: a = 6.829 Å and c = 5.980 Å (Ni et al., American Mineralogist 80, 21, 1995; COD 9001659). The relaxed volume is 1.6% smaller. In the measured cell, the relaxed fractional coordinates put every atom within 0.02 Å of its measured place."], "notes_on_the_results": {"notes": ["Relaxed TmPO₄: space group I4_1/amd, 12 atoms in the primitive cell, 11.43 Å³ per atom, 6.39 g/cm³", "Neighbours: Tm has 8 O (4 at 2.25 and 4 at 2.33 Å) [distorted TmO₈ triangular dodecahedron]. P has 4 O at 1.55 Å. O has 1 P at 1.55 Å and 2 Tm at 2.25 and 2.33 Å. The shortest Tm–Tm distance is 3.71 Å.", "Formation energy: −3.153 eV per atom, from hcp Tm (space group P6_3/mmc), black P (space group Cmce; measured enthalpies start from red P or else from white P, which lies higher) and O₂ molecules.", "Magnetism: no moments survive from a start with parallel spins. Tm's 4f moment is left out, since its 4f electrons are held in the core.", "Band gap (PBEsol): 6.10 eV, direct, at Γ."]}, "run_times": {"this_calculation": ["Our DFT code, PBEsol single point, 2 runs (12 atoms): 4 s (4×4×4 k-mesh, spin-polarised) and 4 s (256 k-points) on 4 vCPUs (AMD EPYC).", "Our DFT code, PBEsol relaxation (12 atoms, 4×4×4 k-mesh, 6 steps): 10 s on 4 vCPUs (AMD EPYC).", "Our DFT code, PBEsol single point with band energies, 2 runs (12 atoms, 4×4×4 k-mesh): 2 s (bands at 3 k-points) and 4 s (bands at 50 k-points) on 4 vCPUs (AMD EPYC).", "Together these used 96 vCPU-seconds."]}}